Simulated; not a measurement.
{"formula": "Ba2AgGa3Al4", "space_group": "P-4m2", "property": "electric field gradients and quadrupole couplings", "method": {"name": "r²SCAN", "program": "dft", "known_error": "In our tests on 74 crystals, 83 quadrupole couplings of various elements lay typically 10% from the measured ones, and within 25% four times in five, though small ones can be far off."}, "notes": ["The gradients are for atoms at rest. Vzz is the tensor's principal value of largest size. A coupling is the size of eQVzz/h, for the isotope's tabulated quadrupole moment Q (Stone, IAEA, INDC(NDS)-0833, 2021). A site's number counts its element's sites in the structure's order."], "caution": "Some of these results are doubtful; see the notes after them.", "values": {"sites": {"Ba": {"Vzz_1e21_V_per_m2": -3.89, "asymmetry": 0.76, "isotope": "137Ba", "quadrupole_coupling_size_MHz": 22.2, "highest_NQR_line_MHz": 12.1}, "Ag": {"Vzz_1e21_V_per_m2": -5.09, "asymmetry": 0.0}, "Ga1": {"Vzz_1e21_V_per_m2": -5.72, "asymmetry": 0.0, "isotope": "69Ga", "quadrupole_coupling_size_MHz": 23.7, "highest_NQR_line_MHz": 11.8}, "Ga2": {"Vzz_1e21_V_per_m2": -0.4, "asymmetry": 0.59, "isotope": "69Ga", "quadrupole_coupling_size_MHz": 1.66, "highest_NQR_line_MHz": 0.877}, "Al1": {"Vzz_1e21_V_per_m2": -1.62, "asymmetry": 0.0, "Vzz_axis": "along c", "isotope": "27Al", "quadrupole_coupling_size_MHz": 5.74, "highest_NQR_line_MHz": 1.72}, "Al2": {"Vzz_1e21_V_per_m2": -1.69, "asymmetry": 0.0, "Vzz_axis": "along c", "isotope": "27Al", "quadrupole_coupling_size_MHz": 6.0, "highest_NQR_line_MHz": 1.8}, "Al3": {"Vzz_1e21_V_per_m2": 0.47, "asymmetry": 0.49, "Vzz_axis": "along c (towards a neighbouring Ga)", "isotope": "27Al", "quadrupole_coupling_size_MHz": 1.66, "highest_NQR_line_MHz": 0.477}}}, "structure": {"cell": {"a": 4.531, "c": 11.118}, "sites": [["Ba", "2g", 0, 0.5, 0.2521], ["Ag", "1a", 0, 0, 0], ["Ga", "1b", 0.5, 0.5, 0], ["Ga", "2g", 0, 0.5, 0.6317], ["Al", "1c", 0.5, 0.5, 0.5], ["Al", "1d", 0, 0, 0.5], ["Al", "2g", 0, 0.5, 0.8745]], "relaxed_in": "r²SCAN", "starting_structure": "a calculated one from the Alexandria database"}, "ground_state": {"method": "r²SCAN", "program": "dft", "energy_above_hull_meV_per_atom": 30, "magnetic_order": "none"}, "notes_on_the_results": {"notes": ["At Al3, a coarser mesh of k-points changes the gradient by 5%.", "By Löwdin's projections, Al1's p orbital along the axis of Vzz holds 0.71 electrons, and the two across it 0.61 each on average; Al2's p orbital along the axis of Vzz holds 0.70 electrons, and the two across it 0.61 each on average; Al3's p orbital along the axis of Vzz holds 0.68 electrons, and the two across it 0.74 each on average. These counts move charge from anions to cations, so they compare only between sites with like neighbours, and to about 0.03 electron. In our tests an imbalance of under 0.2 electron followed the gradient poorly.", "At Ba, Ag, Ga1 and Ga2, a coarser mesh of k-points may change the gradient by up to a quarter, or by 0.04 × 10²¹ V/m² where it is small."]}, "run_times": {"this_property": ["r²SCAN single point with electric field gradients (10 atoms, 1,620 k-points): 22 s on 16 vCPUs (AMD EPYC).", "r²SCAN single point with electric field gradients (10 atoms, 784 k-points): 37 s on 4 vCPUs (AMD EPYC).", "r²SCAN single point (10 atoms, 384 k-points): 22 s on 4 vCPUs (AMD EPYC).", "Together these used 9.8 vCPU-minutes."]}}